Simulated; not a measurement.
{"formula": "Ba2CaPbF8", "space_group": "I4/mmm", "property": "band gap", "method": {"name": "HSE06, without phonons or spin–orbit coupling, but for the values that name the coupling", "program": "dft", "known_error": "In our tests on ten halides of Tl or Pb, HSE06 without spin–orbit coupling missed the measured gap by 0.3 eV on average, either way."}, "notes": ["HSE06's band edges were sought on its k-mesh, at points where the ground state's bands lie at or near their edges, and where its own levels pointed to a narrower gap. So a place that symmetry doesn't fix is usually taken from those bands, and is only rough.", "The change that spin–orbit coupling makes to the gap is from HSE06 made self-consistent with it.", "In our tests on five halides of Tl or Pb, HSE06's gap with the coupling was 0.4 to 1.0 eV narrower than the measured one.", "Coordinates of k are in the reciprocal axes of the conventional cell."], "structure": {"cell": {"a": 5.925, "c": 11.941}, "sites": [["Ba", "4d", 0, 0.5, 0.25], ["Ca", "2a", 0, 0, 0], ["Pb", "2b", 0, 0, 0.5], ["F", "16m", 0.2395, 0.2395, 0.1154]], "relaxed_in": "r²SCAN", "starting_structure": "a calculated one, made by putting other elements into a structure from the Materials Project or the Crystallography Open Database and relaxing it with the learned potential PET-OMat"}, "values": {"band_gap_eV": 6.17, "gap_type": "indirect", "valence_top_at": "zone-boundary point k = (0.5, 0.5, 0.5)", "conduction_bottom_at": "zone-boundary point k = (0, 0, 1)", "least_direct_gap_eV": 6.85, "least_direct_gap_at": "near k = (0.14, 0.14, 1)", "band_gap_with_spin_orbit_eV": 5.79, "least_direct_gap_with_spin_orbit_eV": 6.31}, "ground_state": {"method": "r²SCAN", "program": "dft", "energy_above_hull_meV_per_atom": 35, "band_gap_eV": 5.17, "band_gap_with_spin_orbit_eV": 4.81, "magnetic_order": "none"}, "run_times": {"this_property": ["HSE06 single point with band energies, 2 runs (12 atoms): 9 s (16 k-points, bands at 2 k-points) and 16 s (32 k-points, bands at 3 k-points) on 16 vCPUs (Intel Xeon).", "HSE06+SOC single point with band energies (12 atoms, 16 k-points, bands at 2 k-points): 61 s on 16 vCPUs (Intel Xeon).", "Together these used 23 vCPU-minutes."]}}